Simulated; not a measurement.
{"formula": "Yb3Pt3TlPb2", "space_group": "Amm2", "property": "core-level shift in X-ray photoemission", "of": {"line": "Tl 4f", "reference": "thallium, in space group 194"}, "method": {"name": "r²SCAN without spin–orbit coupling, with a core electron lifted to the Fermi level on one atom in a supercell of 72 atoms, and the valence electrons relaxed (ΔSCF). Our own script subtracts the reference crystal's result", "program": "VASP 6.6.1", "known_error": "In our tests on 43 lines of metals it missed the measured shifts by 0.3 eV on average, and Pd's and Pt's in intermetallics were about 0.6 too high."}, "notes": ["A positive shift is a higher binding energy than the reference's. The initial-state part is from the level's depth in the ground state, and the screening part is positive where the hole is screened less well than in the reference. Satellites, vibrations and surfaces are left out.", "The level's depth is from the crystal's own cell, and the screening part from two runs of the supercell with the same settings, with the hole and without. There the hole's atom is a species of its own, and the others may have softer PAW files.", "The reference was calculated at its measured structure.", "The remaining notes are on the crystal's structure and ground state.", "r²SCAN binds trivalent Yb too weakly, by about 0.6 eV for each Yb atom beyond its usual error, and divalent YbCl₂ by 0.4, in our tests against measurement. It also puts Yb's filled 4f levels too high, which narrows the gap of a compound of divalent Yb or closes it."], "caution": "The crystal's structure or ground state is in some doubt; see the notes after the results.", "values": {"binding_energy_from_the_fermi_level_eV": 117.53, "binding_energy_shift_eV": -0.27, "initial_state_part_eV": -0.07, "screening_part_eV": -0.2, "counted_from": "the Fermi level", "reference_counted_from": "the Fermi level"}, "structure": {"cell": {"a": 3.923, "b": 13.38, "c": 7.733}, "sites": [["Yb", "2a", 0, 0, 0], ["Yb", "4d", 0, 0.1997, 0.39], ["Pt", "2a", 0, 0, 0.5946], ["Pt", "4e", 0.5, 0.1676, 0.092], ["Tl", "2b", 0.5, 0, 0.3248], ["Pb", "4e", 0.5, 0.1325, 0.7259]], "relaxed_in": "r²SCAN", "starting_structure": "a calculated one from the Open Quantum Materials Database"}, "ground_state": {"method": "r²SCAN", "program": "our DFT code", "energy_above_hull_meV_per_atom": 1, "magnetic_order": "none"}, "notes_on_the_results": {"notes": ["The f states of Yb are treated as ordinary bands, without spin–orbit coupling or a correction for their correlation. If they lie at the Fermi level, both the hole's screening and the energy, which is counted from there, are less sure than usual. This treatment puts Yb's 4f level so high that some semiconductors with Yb come out as metals. For the hole's screening alone, Yb is taken as divalent, with its 4f electrons held in the core.", "The remaining notes are on the crystal's structure and ground state.", "Spin–orbit coupling takes the ground state's density of states at the Fermi level from 0.91 to 1.94 per eV per atom. So large a change may come from a sharp peak, and is then unreliable."]}, "run_times": {"this_property": ["VASP, r²SCAN ground state with its core levels, 2 runs: 33 s (2 atoms, 4,332 k-points) and 71 min (9 atoms, 480 k-points) on 16 vCPUs (AMD EPYC).", "VASP, r²SCAN ΔSCF core-level binding energy from a ground state and a core-hole run, 2 runs: 3.4 min (36 atoms, 3×3×3 k-mesh) and 27 min (72 atoms, 16 k-points) on 16 vCPUs.", "Together these used 27 vCPU-hours.", "Its runs, timed or not, include those on its reference."]}}